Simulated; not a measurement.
{"formula": "EuRu2P2", "space_group": "I4/mmm", "property": "magnetic moments under pressure", "method": {"name": "r²SCAN, from cells of slightly less and more volume with the shape and atoms relaxed, at 0 K", "program": "dft", "known_error": "In our tests of r²SCAN on three strongly magnetic metals, the net moment's fall with pressure was within 12% of the measured one in two of them, but three times too small in YFe₂, and in 29 crystals whose d ln m/d ln V was 1 or more, another meta-GGA found no magnetic order in half, and typically differed by a factor of two in the rest."}, "notes": ["The remaining notes are on the crystal's structure and ground state.", "r²SCAN puts Eu's filled 4f levels too high, which narrows the gap of a compound of divalent Eu or closes it, and its volume can be 5% too small.", "r²SCAN can choose the wrong magnetic order in a metal."], "structure": {"cell": {"a": 4.024, "c": 10.776}, "sites": [["Eu", "2a", 0, 0, 0], ["Ru", "4d", 0, 0.5, 0.25], ["P", "4e", 0, 0, 0.3556]], "relaxed_in": "r²SCAN", "starting_structure": "a calculated one from the Materials Project"}, "values": {"log_moment_slope_with_log_volume": 0.02, "hydrostatic_bulk_modulus_GPa": 68.5}, "ground_state": {"method": "r²SCAN", "program": "dft", "energy_above_hull_meV_per_atom": 0, "magnetic_order": "ferromagnetic"}, "notes_on_the_results": {"notes": ["With 2% less and more volume (steps of 0.02 in ln V), and the shape and atoms relaxed, in the same magnetic order, the pressure changes by +1.33 and −1.41 GPa, which is a bulk modulus of 68.5 GPa. Each 1% of volume changes a by 0.07% and c by 0.86%.", "The integral of the spin density's size, which is 1.43 μB per atom, changes by −0.06% when squeezed and by +0.03% when stretched, so d ln m/d ln V is 0.02. The net moment changes by +0.002 and +0.009 μB per formula unit."]}, "run_times": {"this_property": ["r²SCAN relaxation in a fixed cell, 7 runs (5 atoms, 972 k-points, spin-polarised): from 12 s to 15 s (both of those: 2 steps) on 16 vCPUs (AMD EPYC), summing to 96 s."]}}